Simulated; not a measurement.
{"material": "amorphous SiO₂/largely crystalline HfO₂ with an oxide layer of 75% Sr and 25% In", "family": "dipole layers between amorphous silica and largely crystalline hafnia", "design": {"dopant": "Sr", "codopant": "In", "share": 25}, "added_cations_1e14_per_cm2": {"In": 1.81, "Sr": 5.44}, "method": "Learned potentials made this structure. NEP89 quenched the two films, and PET-MAD relaxed them, and then, with every mass set to 25 u, melted the middle of the stack at 5000 K, held it at 3200 K for 4.5 ps, cooled it to 1400 K in 9 ps and then to 100 K, and relaxed it. r²SCAN at 500 eV (PAW, Γ point, dipole correction) then relaxed it for up to 12 steps, towards 0.12 eV/Å. Atoms tagged 0 stayed where the potentials put them, and those tagged 2 moved as one body. The undoped stacks' and crystalline oxides' values were calculated beforehand in the DFT code, with the same PAW files. A threshold shift is the vacuum step of a blank, which is the same stack with a layer of HfO₂, less this stack's.", "check_against_measurements": "This method missed its check: for six elements, differences between mean shifts were 0.32 V off, where 0.25 was allowed and predicting no change gives 0.44. That supports a large change's direction, and not its size. The other quantities are unchecked. No measured shift was compared for In. Measured with Sr alone, in other stacks: the most negative of five caps of unknown dose (Kirsch et al., Applied Physics Letters, 2008), whose shifts were 0.25 to 0.6 V in size (Sivasubramani et al., VLSI Symposium 2007).", "limits": "There is no silicon channel, gate metal or fixed charge, and the layer was put at the interface by hand. The potentials have no explicit long-range electrostatics. PET-MAD's energies favour large dipoles more than r²SCAN's do, so it probably exaggerates differences between layers. The slab's free faces can set its gap. The melt's height is fixed by an assumed volume for each oxide, which the added thickness mostly repeats.", "note": "This is one small glass. Its step scatters from glass to glass by 0.6 to 1.2 V, depending on the layer, so only the mean of many is a prediction. A state's shares are as the DFT code divides it among the atoms, and another division would give other shares.", "zero_of_the_shifts": "The blank only adds HfO₂ to HfO₂, which should shift nothing, yet its vacuum step lies 0.26 ± 0.05 V from that of the stack with no layer, for an unknown cause. So the zero of these shifts is unsure by about that much, and those from the blank were mostly more negative than the measured ones.", "threshold_shift_of_all_cells_V": {"mean": -1.067, "standard_error": 0.08, "cells": 127, "mean_from_the_stack_with_no_layer": -0.805}, "r2SCAN": {"vacuum_step_hafnia_less_silica_eV": -0.716, "slab_gap_eV": 2.353, "highest_filled_state_shares": {"O": 0.95, "Si": 0.0, "Hf": 0.04, "Sr": 0.0, "In": 0.0}, "lowest_empty_state_shares": {"O": 0.51, "Si": 0.02, "Hf": 0.02, "Sr": 0.04, "In": 0.4}, "threshold_shift_V": -0.944, "largest_force_left_eV_per_angstrom": 0.255, "dopants": {"In": {"effective_coordination_number": 3.89, "oxygen_bond_angstrom": 2.079, "share_of_its_oxygens_on_Si": 0.43, "share_of_its_oxygens_on_Hf": 0.57}, "Sr": {"effective_coordination_number": 5.17, "oxygen_bond_angstrom": 2.512, "share_of_its_oxygens_on_Si": 0.55, "share_of_its_oxygens_on_Hf": 0.55}}, "Si_O_Si_bridges": 42, "oxygens_on_one_Si": 12, "O_O_bonds": 0}, "structure_from_the_learned_potentials": {"cell_angstrom": [10.5, 10.5, 29.0], "elements": "O O O O O O Si O O O O Si O Si O O O O O O Si Si O O O Si O O Si Si O O Si O O O Si Si O O O Si O Si O Si O O O O O Si Si Si O O Si Si O Si O Si O Si O O O Si O O O Si O Hf Hf O O Hf O Hf Hf O O Hf O O Hf O O O O O Hf Hf Hf O O O O O O Hf O Hf O O O Hf O Hf O Hf Hf Hf O O Hf O O O O O O Hf O O O O O O O O Hf O O O Hf Hf O O Hf Hf O O O Sr Sr O Sr In O O O Sr O O Sr In O O Sr", "tags": "01110010100100101010101110010100001011001011010001100111001001001101110112221122112222222111111122212222122211122111112121111222112112212122211111111111111111111", "positions_angstrom": [[5.513, 0.102, 5.544], [9.759, 0.458, 9.773], [1.367, 7.512, 10.709], [5.567, 7.046, 10.718], [1.048, 9.253, 6.308], [4.401, 6.578, 8.432], [4.348, 3.552, 9.682], [0.268, 1.223, 5.503], [4.952, 2.345, 10.583], [9.171, 1.807, 7.489], [7.974, 6.078, 5.375], [2.632, 7.136, 13.707], [6.774, 4.021, 6.353], [9.333, 6.546, 8.116], [7.552, 2.087, 11.508], [2.059, 8.61, 8.621], [9.807, 9.035, 11.842], [5.366, 3.629, 8.435], [9.517, 6.54, 9.713], [2.837, 3.448, 8.994], [4.905, 7.79, 9.42], [8.251, 4.642, 6.153], [1.949, 2.713, 11.411], [10.164, 6.345, 12.183], [1.216, 8.01, 13.471], [6.03, 10.327, 8.558], [4.247, 4.987, 6.39], [6.323, 0.198, 10.123], [10.263, 1.562, 8.641], [2.204, 8.789, 10.18], [8.074, 7.434, 7.562], [4.642, 2.486, 6.136], [9.298, 1.867, 5.869], [9.106, 3.44, 5.431], [1.5, 10.082, 10.876], [2.879, 0.58, 6.043], [6.065, 1.389, 11.23], [0.305, 6.325, 10.662], [4.71, 0.629, 8.017], [7.489, 8.835, 5.448], [4.32, 4.793, 10.708], [4.408, 0.924, 6.427], [3.287, 6.49, 12.322], [0.408, 9.902, 16.495], [7.22, 0.104, 7.504], [8.785, 2.066, 12.591], [5.75, 8.758, 8.321], [9.016, 5.047, 7.543], [2.831, 7.26, 6.487], [10.014, 1.056, 12.246], [9.048, 7.649, 14.044], [1.318, 0.357, 6.423], [1.547, 7.996, 7.214], [1.579, 3.421, 10.058], [1.104, 4.959, 10.495], [2.162, 5.862, 14.629], [7.268, 7.373, 6.128], [4.265, 6.544, 6.81], [5.547, 1.009, 12.742], [5.257, 3.793, 6.822], [1.049, 0.831, 7.96], [4.762, 5.982, 11.727], [5.643, 7.14, 6.168], [7.098, 10.354, 5.892], [3.742, 7.996, 14.426], [3.816, 8.721, 10.275], [0.276, 7.023, 7.496], [10.413, 10.41, 11.161], [9.363, 3.515, 12.94], [0.218, 2.93, 9.319], [8.124, 0.929, 5.231], [10.179, 7.865, 12.932], [0.094, 0.612, 15.485], [0.537, 1.88, 23.338], [0.537, 7.135, 23.337], [5.79, 3.033, 23.76], [9.683, 8.816, 16.442], [6.042, 2.89, 17.374], [9.291, 8.284, 23.761], [9.288, 9.72, 22.233], [0.567, 1.033, 19.659], [9.303, 9.972, 20.122], [2.282, 8.282, 23.763], [7.537, 7.136, 23.342], [7.537, 0.63, 21.752], [4.036, 0.63, 21.75], [2.287, 4.469, 22.24], [5.788, 8.284, 23.769], [9.288, 5.842, 23.71], [7.419, 4.466, 18.134], [8.062, 2.117, 17.366], [2.369, 7.216, 19.935], [5.85, 8.667, 18.282], [2.4, 8.683, 18.5], [7.618, 0.796, 19.62], [9.262, 7.17, 19.971], [7.541, 3.357, 21.945], [4.037, 5.882, 21.755], [0.54, 5.873, 21.757], [7.64, 7.367, 18.057], [0.539, 3.347, 21.948], [4.037, 7.133, 23.341], [5.784, 0.592, 23.707], [2.286, 9.718, 22.232], [9.254, 2.043, 19.717], [0.537, 8.597, 21.938], [2.29, 5.84, 23.711], [5.789, 4.473, 22.236], [5.841, 8.538, 16.279], [4.17, 0.951, 19.535], [5.817, 1.268, 16.023], [5.787, 9.721, 22.237], [9.291, 4.471, 22.239], [7.434, 5.934, 19.605], [6.055, 3.944, 15.509], [9.316, 4.7, 20.027], [2.371, 3.527, 18.456], [5.816, 10.036, 20.072], [2.285, 3.029, 23.768], [7.589, 9.939, 18.116], [4.038, 3.356, 21.951], [0.634, 2.422, 18.033], [2.315, 4.686, 20.112], [4.105, 6.038, 19.598], [3.993, 7.514, 18.003], [9.286, 0.59, 23.705], [4.038, 8.604, 21.952], [0.537, 0.623, 21.753], [6.018, 1.967, 19.268], [3.983, 2.321, 17.886], [7.536, 5.883, 21.757], [2.381, 2.02, 19.862], [9.207, 8.604, 18.566], [9.288, 3.032, 23.765], [5.785, 5.842, 23.71], [4.082, 10.028, 18.122], [7.538, 1.886, 23.334], [0.574, 6.176, 19.716], [7.536, 8.604, 21.951], [2.286, 0.588, 23.704], [4.036, 1.882, 23.336], [9.371, 3.627, 18.276], [2.235, 10.005, 20.034], [5.797, 7.236, 19.744], [8.101, 1.539, 14.041], [4.031, 10.032, 15.593], [4.684, 6.232, 15.875], [5.725, 4.782, 20.155], [7.707, 9.592, 15.351], [6.028, 2.302, 14.269], [9.597, 4.16, 16.053], [1.872, 9.217, 16.423], [0.577, 7.642, 18.246], [7.956, 5.427, 13.534], [0.635, 4.948, 18.1], [0.336, 10.259, 18.106], [1.26, 4.165, 13.027], [9.339, 2.208, 15.657], [3.83, 4.897, 17.909], [5.72, 5.542, 12.922], [0.238, 6.44, 16.104]]}, "structure_after_r2SCAN": {"cell_angstrom": [10.5, 10.5, 29.0], "elements": "O O O O O O Si O O O O Si O Si O O O O O O Si Si O O O Si O O Si Si O O Si O O O Si Si O O O Si O Si O Si O O O O O Si Si Si O O Si Si O Si O Si O Si O O O Si O O O Si O Hf Hf O O Hf O Hf Hf O O Hf O O Hf O O O O O Hf Hf Hf O O O O O O Hf O Hf O O O Hf O Hf O Hf Hf Hf O O Hf O O O O O O Hf O O O O O O O O Hf O O O Hf Hf O O Hf Hf O O O Sr Sr O Sr In O O O Sr O O Sr In O O Sr", "tags": "01110010100100101010101110010100001011001011010001100111001001001101110112221122112222222111111122212222122211122111112121111222112112212122211111111111111111111", "positions_angstrom": [[5.513, 0.102, 5.544], [9.75, 0.399, 9.706], [1.351, 7.578, 10.709], [5.672, 7.065, 10.646], [1.048, 9.253, 6.308], [4.401, 6.578, 8.432], [4.35, 3.535, 9.68], [0.268, 1.223, 5.503], [4.93, 2.295, 10.553], [9.171, 1.807, 7.489], [7.974, 6.078, 5.375], [2.826, 7.24, 13.537], [6.774, 4.021, 6.353], [9.333, 6.546, 8.116], [7.59, 2.117, 11.371], [2.059, 8.61, 8.621], [9.856, 9.092, 11.839], [5.366, 3.629, 8.435], [9.513, 6.578, 9.711], [2.837, 3.448, 8.994], [4.928, 7.79, 9.403], [8.251, 4.642, 6.153], [2.006, 2.893, 11.49], [10.254, 6.357, 12.152], [1.34, 8.037, 13.396], [6.03, 10.327, 8.558], [4.247, 4.987, 6.39], [6.329, 0.178, 10.123], [10.263, 1.562, 8.641], [2.237, 8.813, 10.169], [8.074, 7.434, 7.562], [4.642, 2.486, 6.136], [9.298, 1.867, 5.869], [9.106, 3.44, 5.431], [1.55, 10.132, 10.836], [2.879, 0.58, 6.043], [6.097, 1.406, 11.193], [0.336, 6.346, 10.616], [4.71, 0.629, 8.017], [7.489, 8.835, 5.448], [4.454, 4.773, 10.694], [4.408, 0.924, 6.427], [3.402, 6.57, 12.148], [0.892, 10.442, 16.089], [7.22, 0.104, 7.504], [8.873, 2.178, 12.392], [5.75, 8.758, 8.321], [9.016, 5.047, 7.543], [2.831, 7.26, 6.487], [10.084, 1.135, 12.117], [9.224, 7.684, 14.002], [1.318, 0.357, 6.423], [1.547, 7.996, 7.214], [1.596, 3.472, 10.088], [1.15, 5.04, 10.297], [2.467, 5.993, 14.527], [7.268, 7.373, 6.128], [4.265, 6.544, 6.81], [5.66, 1.112, 12.754], [5.257, 3.793, 6.822], [1.049, 0.831, 7.96], [4.88, 6.005, 11.657], [5.643, 7.14, 6.168], [7.098, 10.354, 5.892], [3.921, 8.217, 14.122], [3.846, 8.722, 10.259], [0.276, 7.023, 7.496], [10.458, 10.436, 11.096], [9.412, 3.646, 12.643], [0.234, 2.871, 9.41], [8.124, 0.929, 5.231], [10.312, 7.882, 12.846], [0.623, 1.204, 15.114], [1.04, 2.356, 22.932], [1.04, 7.61, 22.93], [6.293, 3.509, 23.354], [10.197, 9.336, 15.97], [6.242, 3.447, 17.166], [9.794, 8.76, 23.355], [9.791, 10.195, 21.827], [1.001, 1.486, 19.28], [9.759, 10.462, 19.708], [2.785, 8.758, 23.357], [8.04, 7.612, 22.936], [8.04, 1.106, 21.346], [4.54, 1.106, 21.344], [2.79, 4.944, 21.834], [6.291, 8.76, 23.363], [9.791, 6.318, 23.304], [7.949, 4.995, 17.753], [8.41, 2.542, 17.211], [2.874, 7.681, 19.543], [6.336, 9.111, 17.845], [2.927, 9.086, 18.073], [8.057, 1.29, 19.16], [9.771, 7.68, 19.557], [8.044, 3.832, 21.539], [4.54, 6.357, 21.349], [1.043, 6.349, 21.351], [8.175, 7.831, 17.605], [1.042, 3.823, 21.542], [4.54, 7.608, 22.935], [6.287, 1.068, 23.301], [2.789, 10.193, 21.825], [9.723, 2.534, 19.405], [1.04, 9.073, 21.532], [2.793, 6.316, 23.305], [6.292, 4.949, 21.83], [6.248, 8.892, 15.841], [4.572, 1.312, 19.163], [6.018, 1.781, 15.888], [6.29, 10.197, 21.831], [9.794, 4.947, 21.833], [7.96, 6.445, 19.201], [6.595, 4.321, 15.224], [9.815, 5.197, 19.654], [2.805, 3.91, 18.115], [6.316, 10.493, 19.653], [2.788, 3.505, 23.362], [8.044, 10.383, 17.675], [4.541, 3.831, 21.544], [1.083, 2.867, 17.682], [2.846, 5.176, 19.674], [4.632, 6.446, 19.196], [4.443, 7.824, 17.567], [9.789, 1.066, 23.299], [4.541, 9.08, 21.546], [1.04, 1.099, 21.347], [6.382, 2.436, 18.96], [4.282, 2.623, 17.557], [8.039, 6.358, 21.351], [2.797, 2.497, 19.562], [9.705, 9.112, 18.141], [9.791, 3.508, 23.359], [6.288, 6.318, 23.303], [4.598, 10.373, 17.724], [8.041, 2.362, 22.928], [1.071, 6.666, 19.314], [8.04, 9.08, 21.544], [2.789, 1.063, 23.298], [4.539, 2.358, 22.93], [9.812, 4.066, 17.966], [2.744, 10.472, 19.58], [6.287, 7.708, 19.306], [8.264, 1.694, 13.884], [4.479, 10.354, 15.065], [5.104, 6.571, 15.484], [6.257, 5.256, 19.753], [8.147, 9.734, 14.852], [6.271, 2.621, 14.088], [10.025, 4.426, 15.548], [2.371, 9.805, 16.072], [1.073, 8.118, 17.822], [8.138, 5.478, 13.632], [1.076, 5.388, 17.725], [0.694, 10.764, 17.693], [1.258, 4.128, 13.28], [9.512, 2.459, 15.455], [4.606, 5.098, 17.547], [5.823, 5.63, 12.888], [0.496, 6.814, 15.794]]}, "run_times": ["melt and quench of 2 cells with the learned potential PET-MAD, 64 runs (161 atoms): 3,834 to 8,552 s each on 4 vCPUs (AMD EPYC).", "r²SCAN relaxation, 128 runs (161 atoms): 103 to 1,333 s each on 16 vCPUs (AMD EPYC, Intel Xeon).", "HSE06 single point, 4 runs (161 atoms): 414 to 574 s each on 16 vCPUs (AMD EPYC)."]}